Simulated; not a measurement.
{"formula": "Cs2AgI3", "space_group": "Pnma", "property": "phonon spectrum", "method": {"name": "harmonic phonons by finite displacements in r²SCAN+rVV10", "program": "The DFT code for the forces and phonopy 4.13 for the interpolation, with our own scripts for the force constants and sums", "known_error": "In our tests of r²SCAN on insulators without moments, the highest optical frequency at Γ, without any longitudinal shift, was typically 1.3% from the measured one (91 crystals) and the entropy at 298 K 1.2% (62), with nine in ten within about 6 and 4%, but one soft polar mode was 30% too low."}, "notes": ["The force constants are from frozen waves at 8 distinct wavevectors, on a superlattice that is at least 9 Å across.", "The LO–TO splitting is from Born charges and ε∞ found by perturbation theory with r²SCAN.", "The optical frequencies at Γ are without the shift of the longitudinal modes.", "On a superlattice under 10 Å across the displacements may be off by 5% or more, since it has few of the long waves on which they rest.", "The sums over the modes are given whether or not the crystal survives to each temperature, and leave out anharmonicity and thermal expansion.", "An instability between the calculated wavevectors could be missed, as could a weak one to a uniform strain.", "The Debye temperature is that of a Debye spectrum with the same mean frequency, and can lie far from the usual one, which rests on the sound waves.", "The dispersion's lines are in the reciprocal axes of the conventional cell, and run from Γ up to the wave that doubles the primitive cell. A point with * is interpolated, which is least sure for the lowest branches, and can make a real mode imaginary. At ζ = 0 the longitudinal modes have their shift for that direction. On a superlattice under 10 Å across, a low mode with * can be off by half or more, as one was in our test of HfVGe.", "Wavevectors q are in the reciprocal axes of the conventional cell.", "The values leave out spin–orbit coupling.", "The remaining notes are on the crystal's structure and ground state.", "r²SCAN+rVV10 puts Cu's and Ag's filled d levels too high, so such a compound's gap is typically 1 to 2 eV too narrow, and can close.", "With spin–orbit coupling a gap in r²SCAN+rVV10 is usually too narrow, so it needn't be nearer the real one than the gap without."], "caution": "The crystal's structure or ground state is in some doubt; see the notes after the results.", "structure": {"cell": {"a": 14.504, "b": 4.909, "c": 15.224}, "sites": [["Cs", "4c", 0.0151, 0.25, 0.1773], ["Cs", "4c", 0.1783, 0.25, 0.5185], ["Ag", "4c", 0.2565, 0.25, 0.8082], ["I", "4c", 0.1314, 0.25, 0.9517], ["I", "4c", 0.2771, 0.25, 0.2132], ["I", "4c", 0.4435, 0.25, 0.8645]], "relaxed_in": "r²SCAN+rVV10", "starting_structure": "a measured one from the Crystallography Open Database"}, "values": {"has_imaginary_modes": false, "highest_frequency_cm-1": 120, "optical_frequencies_at_gamma_cm-1": [18, 20, 20, 24, 25, 26, 27, 27, 28, 28, 29, 31, 34, 35, 36, 37, 39, 40, 40, 40, 42, 44, 46, 48, 50, 51, 51, 52, 52, 54, 59, 60, 60, 61, 63, 64, 65, 65, 65, 66, 66, 67, 69, 69, 72, 74, 75, 75, 78, 79, 80, 80, 81, 84, 84, 86, 90, 97, 97, 98, 98, 105, 106, 108, 108, 112, 113, 115, 116], "highest_longitudinal_frequency_at_gamma_cm-1": 120, "frequencies_at_zone_boundary_cm-1": {"q = (0, 0, 1/2)": [12, 12, 14, 14, 22, 22, 23, 23, 26, 26, 28, 28, 29, 29, 31, 31, 34, 34, 37, 37, 38, 38, 39, 39, 46, 46, 52, 52, 52, 52, 52, 52, 58, 58, 62, 62, 62, 62, 64, 64, 64, 64, 64, 64, 69, 69, 71, 71, 74, 74, 77, 77, 80, 80, 84, 84, 85, 85, 91, 91, 98, 98, 98, 98, 105, 105, 110, 110, 113, 113, 115, 115], "q = (1/2, 0, 0)": [12, 12, 14, 14, 21, 21, 22, 22, 26, 26, 27, 27, 29, 29, 30, 30, 32, 32, 42, 42, 43, 43, 43, 43, 45, 45, 47, 47, 51, 51, 53, 53, 56, 56, 58, 58, 60, 60, 62, 62, 66, 66, 68, 68, 68, 68, 72, 72, 74, 74, 78, 78, 80, 80, 83, 83, 85, 85, 88, 88, 97, 97, 98, 98, 107, 107, 107, 107, 113, 113, 119, 119], "q = (1/2, 0, 1/2)": [16, 16, 17, 17, 17, 17, 18, 18, 29, 29, 29, 29, 29, 29, 31, 31, 35, 35, 37, 37, 42, 42, 44, 44, 44, 44, 44, 44, 49, 49, 52, 52, 59, 59, 59, 59, 60, 60, 64, 64, 68, 68, 68, 68, 68, 68, 71, 71, 75, 75, 76, 76, 81, 81, 81, 81, 87, 87, 88, 88, 98, 98, 98, 98, 107, 107, 107, 107, 114, 114, 117, 117], "q = (0, 1/2, 1/2)": [23, 23, 26, 26, 27, 27, 29, 29, 33, 33, 35, 35, 35, 35, 37, 37, 37, 37, 41, 41, 42, 42, 45, 45, 48, 48, 53, 53, 54, 54, 56, 56, 57, 57, 60, 60, 61, 61, 64, 64, 66, 66, 69, 69, 71, 71, 73, 73, 74, 74, 74, 74, 78, 78, 79, 79, 94, 94, 94, 94, 98, 98, 100, 100, 102, 102, 103, 103, 111, 111, 111, 111], "q = (0, 1/2, 0)": [24, 24, 24, 24, 27, 27, 28, 28, 31, 31, 34, 34, 34, 34, 38, 38, 40, 40, 42, 42, 43, 43, 45, 45, 50, 50, 51, 51, 54, 54, 56, 56, 59, 59, 59, 59, 60, 60, 62, 62, 66, 66, 69, 69, 72, 72, 73, 73, 74, 74, 74, 74, 77, 77, 80, 80, 94, 94, 94, 94, 98, 98, 100, 100, 102, 102, 103, 103, 111, 111, 111, 111], "q = (1/2, 1/2, 0)": [24, 24, 24, 24, 28, 28, 28, 28, 33, 33, 33, 33, 38, 38, 38, 38, 40, 40, 40, 40, 44, 44, 44, 44, 49, 49, 49, 49, 55, 55, 55, 55, 57, 57, 57, 57, 64, 64, 64, 64, 68, 68, 68, 68, 72, 72, 72, 72, 76, 76, 76, 76, 77, 77, 77, 77, 94, 94, 94, 94, 99, 99, 99, 99, 103, 103, 103, 103, 111, 111, 111, 111], "q = (1/2, 1/2, 1/2)": [26, 26, 26, 26, 29, 29, 29, 29, 31, 31, 31, 31, 37, 37, 37, 37, 40, 40, 40, 40, 44, 44, 44, 44, 49, 49, 49, 49, 54, 54, 54, 54, 58, 58, 58, 58, 64, 64, 64, 64, 68, 68, 68, 68, 71, 71, 71, 71, 76, 76, 76, 76, 77, 77, 77, 77, 94, 94, 94, 94, 99, 99, 99, 99, 103, 103, 103, 103, 111, 111, 111, 111]}, "dispersion_cm-1": {"(ζ, 0, 0)": {"ζ = 0": [0, 0, 0, 18, 20, 20, 24, 25, 26, 27, 27, 28, 28, 29, 31, 34, 35, 36, 37, 39, 40, 40, 40, 42, 44, 46, 48, 50, 51, 51, 52, 53, 54, 60, 60, 60, 61, 63, 64, 65, 65, 65, 65, 67, 67, 69, 69, 72, 74, 75, 75, 78, 79, 80, 81, 84, 84, 86, 90, 90, 97, 97, 98, 98, 106, 107, 108, 108, 112, 115, 116, 120], "ζ = 1/4*": [6, 7, 12, 17, 18, 19, 23, 25, 26, 27, 27, 27, 28, 29, 30, 32, 33, 36, 39, 39, 40, 42, 42, 44, 45, 47, 48, 48, 50, 52, 53, 54, 55, 56, 57, 61, 61, 61, 62, 65, 65, 66, 67, 67, 68, 68, 69, 72, 75, 75, 76, 78, 80, 81, 82, 83, 84, 86, 89, 89, 97, 97, 98, 98, 106, 107, 107, 108, 112, 114, 117, 120], "ζ = 1/2": [12, 12, 14, 14, 21, 21, 22, 22, 26, 26, 27, 27, 29, 29, 30, 30, 32, 32, 42, 42, 43, 43, 43, 43, 45, 45, 47, 47, 51, 51, 53, 53, 56, 56, 58, 58, 60, 60, 62, 62, 66, 66, 68, 68, 68, 68, 72, 72, 74, 74, 78, 78, 80, 80, 83, 83, 85, 85, 88, 88, 97, 97, 98, 98, 107, 107, 107, 107, 113, 113, 119, 119]}, "(0, ζ, 0)": {"ζ = 0": [0, 0, 0, 18, 20, 20, 24, 25, 26, 27, 27, 28, 28, 29, 31, 34, 35, 36, 37, 39, 40, 40, 40, 42, 44, 46, 48, 50, 51, 51, 52, 53, 54, 59, 60, 60, 61, 63, 64, 65, 65, 65, 65, 67, 67, 69, 72, 74, 75, 75, 78, 79, 79, 80, 80, 81, 84, 84, 86, 90, 97, 98, 98, 105, 106, 108, 108, 109, 112, 113, 115, 116], "ζ = 1/4*": [16, 19, 20, 21, 23, 24, 25, 29, 31, 31, 34, 34, 35, 35, 36, 36, 37, 38, 38, 39, 42, 42, 44, 46, 46, 47, 50, 51, 52, 52, 53, 53, 56, 57, 59, 59, 63, 64, 65, 66, 67, 67, 68, 69, 69, 70, 72, 72, 74, 75, 75, 76, 77, 78, 79, 80, 85, 86, 88, 88, 100, 101, 101, 104, 104, 106, 106, 107, 111, 112, 113, 113], "ζ = 1/2": [24, 24, 24, 24, 27, 27, 28, 28, 31, 31, 34, 34, 34, 34, 38, 38, 40, 40, 42, 42, 43, 43, 45, 45, 50, 50, 51, 51, 54, 54, 56, 56, 59, 59, 59, 59, 60, 60, 62, 62, 66, 66, 69, 69, 72, 72, 73, 73, 74, 74, 74, 74, 77, 77, 80, 80, 94, 94, 94, 94, 98, 98, 100, 100, 102, 102, 103, 103, 111, 111, 111, 111]}, "(0, 0, ζ)": {"ζ = 0": [0, 0, 0, 18, 20, 20, 24, 25, 26, 27, 27, 28, 28, 29, 31, 34, 35, 36, 37, 39, 40, 40, 40, 42, 44, 47, 48, 50, 51, 51, 52, 53, 54, 59, 60, 60, 61, 63, 64, 65, 65, 65, 66, 67, 67, 69, 69, 73, 74, 75, 75, 78, 80, 80, 81, 84, 84, 86, 90, 92, 97, 97, 98, 98, 105, 106, 108, 112, 113, 113, 115, 116], "ζ = 1/4*": [6, 7, 11, 16, 19, 21, 23, 25, 26, 26, 28, 28, 28, 30, 30, 33, 34, 35, 37, 37, 38, 40, 40, 40, 45, 46, 51, 51, 51, 52, 52, 52, 56, 60, 60, 61, 61, 64, 64, 64, 65, 65, 65, 66, 68, 69, 69, 73, 73, 75, 75, 78, 80, 80, 82, 84, 84, 85, 90, 92, 97, 97, 98, 98, 105, 106, 109, 111, 113, 113, 115, 116], "ζ = 1/2": [12, 12, 14, 14, 22, 22, 23, 23, 26, 26, 28, 28, 29, 29, 31, 31, 34, 34, 37, 37, 38, 38, 39, 39, 46, 46, 52, 52, 52, 52, 52, 52, 58, 58, 62, 62, 62, 62, 64, 64, 64, 64, 64, 64, 69, 69, 71, 71, 74, 74, 77, 77, 80, 80, 84, 84, 85, 85, 91, 91, 98, 98, 98, 98, 105, 105, 110, 110, 113, 113, 115, 115]}}, "density_of_states": {"bin_width_cm-1": 10, "percent_of_modes": [0, 3, 10, 14, 11, 11, 13, 14, 5, 4, 8, 6]}, "mean_frequency_cm-1": 62, "mean_frequency_by_element_cm-1": {"Cs": 55, "Ag": 66, "I": 65}, "debye_temperature_of_the_mean_frequency_K": 119, "widest_gap_cm-1": 0, "zero_point_energy_meV_per_atom": 11.5, "vibrational_free_energy_meV_per_atom": {"50 K": 8, "100 K": -5, "200 K": -47, "298 K": -102, "600 K": -314, "1000 K": -655}, "vibrational_entropy_J_per_K_mol_atoms": {"50 K": 16.8, "100 K": 31.7, "200 K": 48.2, "298 K": 58.1, "600 K": 75.4, "1000 K": 88.2}, "isochoric_heat_capacity_J_per_K_mol_atoms": {"50 K": 18.9, "100 K": 23.1, "200 K": 24.5, "298 K": 24.7, "600 K": 24.9, "1000 K": 24.9}, "isochoric_specific_heat_at_298_K_J_per_g_K": 0.197, "mean_on_site_force_constant_N_per_m": {"Cs": 26, "Ag": 35, "I": 38}, "rms_displacement_along_one_axis_at_298_K_Å": {"Cs": 0.188, "Ag": 0.205, "I": 0.182}, "rms_displacement_along_one_axis_at_0_K_Å": {"Cs": 0.053, "Ag": 0.057, "I": 0.052}, "rms_displacement_by_axis_at_298_K_Å": {"Cs": {"a": 0.182, "b": 0.193, "c": 0.188}, "Ag": {"a": 0.203, "b": 0.208, "c": 0.203}, "I": {"a": 0.176, "b": 0.19, "c": 0.18}}}, "ground_state": {"method": "r²SCAN+rVV10", "program": "dft", "energy_above_hull_meV_per_atom": 0, "magnetic_order": "none"}, "notes_on_the_results": {"notes": ["The zone's boundary is listed only where a wave doubles the cell. The softest mode there has 51% of its kinetic energy on I, 38% on Cs and 11% on Ag, and moves the atoms mostly along b.", "The spectrum has no gap wider than 6 cm⁻¹.", "The remaining notes are on the crystal's structure and ground state.", "The ground state's band edges weren't searched for again with spin–orbit coupling, so its gap with that may be too wide."]}, "run_times": {"this_property": ["r²SCAN+rVV10 single point, 99 runs: from 15 s (24 atoms, 24 k-points) to 2.2 min (48 atoms, 12 k-points) on 16 vCPUs, summing to 69 min.", "r²SCAN DFPT permittivity and Born charges with their ground state (24 atoms, 12 k-points, further k-points of its own for the field's response): 6.3 min on 16 vCPUs (Intel Xeon).", "phonopy, phonon spectrum and thermal properties from given force constants (24 atoms): 4 s on 4 vCPUs (AMD EPYC).", "phonopy, phonon density of states from given force constants (24 atoms): 3 s on 4 vCPUs (AMD EPYC).", "phonopy, phonon dispersion from given force constants (24 atoms): 3 s on 4 vCPUs (AMD EPYC).", "Together these used 20 vCPU-hours."]}}